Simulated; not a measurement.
{"formula": "NiCo2Se6", "space_group": "C2/m", "property": "electric field gradients and quadrupole couplings", "method": {"name": "r²SCAN+rVV10", "program": "our DFT code", "known_error": "In our tests on 74 crystals, 83 quadrupole couplings of various elements lay typically 10% from the measured ones, and within 25% four times in five, though small ones can be far off."}, "notes": ["The gradients are for atoms at rest. Vzz is the tensor's principal value of largest size. A coupling is the size of eQVzz/h, for the isotope's tabulated quadrupole moment Q (Stone, IAEA, INDC(NDS)-0833, 2021). A site's number counts its element's sites in the structure's order.", "The gradient at Ni is less sure than the known error says. In our repeats of gradients over 0.3 × 10²¹ V/m² that passed our other checks, our DFT code's and VASP's sizes differed by over a quarter at 17 of 48 sites of Ni and 12 of 44 of Ir, against 4% of all others."], "caution": "Some of these results are doubtful; see the notes after them.", "values": {"sites": {"Ni": {"Vzz_1e21_V_per_m2": 1.44, "asymmetry": 0.06, "isotope": "61Ni", "quadrupole_coupling_size_MHz": 5.66, "highest_NQR_line_MHz": 2.83}, "Co": {"Vzz_1e21_V_per_m2": 3.27, "asymmetry": 0.02, "Vzz_axis": "at 66° to its shortest bond (to Se)", "isotope": "59Co", "quadrupole_coupling_size_MHz": 33.2, "highest_NQR_line_MHz": 7.11}, "Se1": {"Vzz_1e21_V_per_m2": 15.6, "asymmetry": 0.05}, "Se2": {"Vzz_1e21_V_per_m2": -8.5, "asymmetry": 0.99}, "Se3": {"Vzz_1e21_V_per_m2": 17.3, "asymmetry": 0.83}}}, "structure": {"cell": {"a": 10.471, "b": 3.603, "c": 10.296, "beta": 118.76}, "sites": [["Ni", "2a", 0, 0, 0], ["Co", "4i", 0.335, 0, 0.6667], ["Se", "4i", 0.1097, 0, 0.4476], ["Se", "4i", 0.2232, 0, 0.2233], ["Se", "4i", 0.4409, 0, 0.1126]], "relaxed_in": "r²SCAN+rVV10", "starting_structure": "a calculated one from the Alexandria database"}, "ground_state": {"method": "r²SCAN+rVV10", "program": "our DFT code", "energy_above_hull_meV_per_atom": 58, "magnetic_order": "none"}, "notes_on_the_results": {"notes": ["By Löwdin's projections, Co's d orbitals hold 7.84 electrons, and dxy + dx²−y² − (dxz + dyz)/2 − dz² is +0.02, with z along the axis of Vzz. These counts move charge from anions to cations, so they compare only between sites with like neighbours, and to about 0.03 electron. A positive imbalance makes Vzz more positive, but uneven p orbitals, which aren't counted, often outweigh it.", "At Ni, Se1, Se2 and Se3, a coarser mesh of k-points may change the gradient by up to a quarter, or by 0.04 × 10²¹ V/m² where it is small.", "Where the asymmetry is near 1, Vzz's sign and axis say little."]}, "run_times": {"this_property": ["Our DFT code, r²SCAN+rVV10 single point with electric field gradients, 2 runs (9 atoms): 25 s (1,080 k-points) and 53 s (2,688 k-points) on 16 vCPUs (AMD EPYC).", "Our DFT code, r²SCAN+rVV10 single point (9 atoms, 540 k-points): 24 s on 16 vCPUs (AMD EPYC).", "Together these used 27 vCPU-minutes."]}}